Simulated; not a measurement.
{"formula": "Hf2ZrNiPd3As4", "space_group": "Pm", "property": "electric field gradients and quadrupole couplings", "method": {"name": "r²SCAN", "program": "our DFT code", "known_error": "In our tests on 74 crystals, 83 quadrupole couplings of various elements lay typically 10% from the measured ones, and within 25% four times in five, though small ones can be far off."}, "notes": ["The gradients are for atoms at rest. Vzz is the tensor's principal value of largest size. A coupling is the size of eQVzz/h, for the isotope's tabulated quadrupole moment Q (Stone, IAEA, INDC(NDS)-0833, 2021). A site's number counts its element's sites in the structure's order.", "Spin–orbit coupling is left out, which can move the gradients at and beside Hf. In our tests it moved some heavy elements' by next to nothing, and Bi's in Bi₂Se₃ by over half.", "The gradient at Ni is less sure than the known error says. In our repeats of gradients over 0.3 × 10²¹ V/m² that passed our other checks, our DFT code's and VASP's sizes differed by over a quarter at 17 of 48 sites of Ni and 12 of 44 of Ir, against 4% of all others."], "caution": "Some of these results are doubtful; see the notes after them.", "structure": {"cell": {"a": 6.56, "b": 3.882, "c": 7.589, "beta": 90.13}, "sites": [["Hf", "1a", 0, 0, 0], ["Hf", "1a", 0.4947, 0, 0.8733], ["Zr", "1b", 0.5731, 0.5, 0.4927], ["Ni", "1b", 0.6656, 0.5, 0.1231], ["Pd", "1a", 0.4095, 0, 0.2411], ["Pd", "1a", 0.8875, 0, 0.616], ["Pd", "1b", 0.1844, 0.5, 0.7416], ["As", "1a", 0.2851, 0, 0.5537], ["As", "1a", 0.8008, 0, 0.2939], ["As", "1b", 0.2768, 0.5, 0.0674], ["As", "1b", 0.7789, 0.5, 0.8221]], "relaxed_in": "r²SCAN", "starting_structure": "a calculated one from the Open Quantum Materials Database"}, "values": {"sites": {"Hf1": {"Vzz_1e21_V_per_m2": -9.3, "asymmetry": 0.43, "isotope": "177Hf", "quadrupole_coupling_size_MHz": 758, "highest_NQR_line_MHz": 159}, "Hf2": {"Vzz_1e21_V_per_m2": -7.14, "asymmetry": 0.13, "isotope": "177Hf", "quadrupole_coupling_size_MHz": 582, "highest_NQR_line_MHz": 124}, "Zr": {"Vzz_1e21_V_per_m2": 4.86, "asymmetry": 0.55, "isotope": "91Zr", "quadrupole_coupling_size_MHz": 20.7, "highest_NQR_line_MHz": 5.89}, "Ni": {"Vzz_1e21_V_per_m2": 3.8, "asymmetry": 0.4, "isotope": "61Ni", "quadrupole_coupling_size_MHz": 14.9, "highest_NQR_line_MHz": 7.64}, "Pd1": {"Vzz_1e21_V_per_m2": null}, "Pd2": {"Vzz_1e21_V_per_m2": null}, "Pd3": {"Vzz_1e21_V_per_m2": null}, "As1": {"Vzz_1e21_V_per_m2": -2.92, "asymmetry": 0.52, "Vzz_axis": "along b", "isotope": "75As", "quadrupole_coupling_size_MHz": 21.9, "highest_NQR_line_MHz": 11.5}, "As2": {"Vzz_1e21_V_per_m2": -14.6, "asymmetry": 0.91, "Vzz_axis": "towards a neighbouring Hf", "isotope": "75As", "quadrupole_coupling_size_MHz": 110, "highest_NQR_line_MHz": 62.1}, "As3": {"Vzz_1e21_V_per_m2": 11.5, "asymmetry": 0.26, "Vzz_axis": "towards a neighbouring Pd", "isotope": "75As", "quadrupole_coupling_size_MHz": 86.9, "highest_NQR_line_MHz": 43.9}, "As4": {"Vzz_1e21_V_per_m2": 6.82, "asymmetry": 0.42, "Vzz_axis": "at 15° to its shortest bond (to Ni)", "isotope": "75As", "quadrupole_coupling_size_MHz": 51.3, "highest_NQR_line_MHz": 26.4}}}, "ground_state": {"method": "r²SCAN", "program": "our DFT code", "energy_above_hull_meV_per_atom": 18, "magnetic_order": "none"}, "notes_on_the_results": {"notes": ["In 10²¹ V/m², Vzz comes out as −2.77 (asymmetry 0.02) at Pd1, −3.36 (asymmetry 0.67) at Pd2 and +2.28 (asymmetry 0.54) at Pd3. That isn't given as a value, since it's what is left of large parts that cancel, on which our codes have disagreed.", "By Löwdin's projections, As2's p orbital along the axis of Vzz holds 1.36 electrons, and the two across it 1.22 each on average; As3's p orbital along the axis of Vzz holds 1.20 electrons, and the two across it 1.31 each on average; As4's p orbital along the axis of Vzz holds 1.27 electrons, and the two across it 1.30 each on average. These counts move charge from anions to cations, so they compare only between sites with like neighbours, and to about 0.03 electron. In our tests an imbalance of under 0.2 electron followed the gradient poorly.", "At Hf1, Hf2, Zr and Ni, a coarser mesh of k-points may change the gradient by up to a quarter, or by 0.04 × 10²¹ V/m² where it is small.", "Where the asymmetry is near 1, Vzz's sign and axis say little."]}, "run_times": {"this_property": ["Our DFT code, r²SCAN single point with electric field gradients, 2 runs (11 atoms): 53 s (448 k-points) and 78 s (924 k-points) on 16 vCPUs (Intel Xeon).", "Our DFT code, r²SCAN single point (11 atoms, 448 k-points): 52 s on 16 vCPUs (Intel Xeon).", "Together these used 49 vCPU-minutes."]}}